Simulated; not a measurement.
{"step": "AlH3Cl* → AlH3* + Cl*", "face": "NiAl(100)", "about": "Part of a network of reactions for the thermal atomic layer deposition of NiAl on itself. The slab was cut from the crystal at rev-vdW-DF2's lattice (a = 2.881 Å), and is 8.6 Å thick, with its lowest 57% of atoms held and Al outermost. In rev-vdW-DF2 its surface energy is 26% above that of the lowest face that was tried, (110), at chemical potentials midway between those of the film's equilibria with its two neighbouring solids. In rev-vdW-DF2's tests of this slab with Cl, CO and an adatom, a finer k-mesh than the energies' moved an energy of adsorption by up to 0.02 eV (1.4%), a wider cell (where the site was the same) by 0.007 eV (0.4%), and more held layers by 0.03 eV (1.9%), where the percentages are of those energies' mean size.", "method": "Plane-wave PAW DFT in our DFT code. rev-vdW-DF2 made the structures and vibrations, from starts that learned potentials proposed, and r²SCAN+rVV10, optB88-vdW and RPBE are single points on those structures. optB88-vdW is close kin to rev-vdW-DF2, so their agreement shows little, and RPBE has no dispersion, so it binds large fragments too weakly. A star marks what is adsorbed. Each fragment is alone in its cell on a clean face, where a film that grows is crowded and rough. Energies are electronic, with no zero-point energy unless they say so. The slab is Al48Ni36, with its lowest 48 atoms held, in a cell of 1.00 nm² by 25 Å, with a dipole correction. Its k-mesh is 2×2 shifted for structures and 3×3 shifted for energies, which are extrapolated from a Gaussian smearing of 0.2 eV. Each energy had a search for lower electronic states. rev-vdW-DF2's also tested for a magnet, and the other methods have spin only where it found one. Wavenumbers are with the slab held still, so by the reduced mass the stretch of a bond to one of its atoms is too low, by up to about half where that atom is much the lighter. Reactants and products are each at their lowest found, and apart, from runs that aren't among those timed here. Atoms count as bonded within 1.22 times the sum of their covalent radii plus 0.1 Å, and hollows of different stacking aren't told apart.", "search": "The learned potential PET-MAD began 18 scans and 40 guesses with the bonds half made, and refined the lowest, which it also tried at 24 other places. Another learned potential climbed from 32 copies of the lowest tops. DFT tried 1 of the lowest paths, and a lower one may exist. Moves between sites and conformers are taken to be faster than the step. One calculator jumped between all these structures, which is the likely cause of any warning on its trajectory's energy.", "known_errors": ["Against 15 barriers of small molecules on Ru, Rh, Ir and NiAl, derived from measurements (three are those of functionals that match molecular beams, one of them RPBE), the mean absolute error was 0.41 eV (46% of the mean size) in rev-vdW-DF2, 0.50 (55%) in r²SCAN+rVV10, 0.35 (39%) in optB88-vdW and 0.16 (18%) in RPBE. On average rev-vdW-DF2 put the 7 from the gas 0.56 eV (77%) too low, the 5 splittings on the surface 0.29 eV (31%) too low and the 3 recombinations 0.28 eV (22%) too high. In rev-vdW-DF2, 29 differences between them of over 0.2 eV (0.87 on average) were 58% off, and 86% had the right sign. So rev-vdW-DF2 missed our pass mark (0.2 eV and 25%, with differences under 50% off and 85% right in sign). RPBE met it. Trends between faces are barely tested. No measured case had a halogen, a precursor or a large ligand, or was on Mo or a silicide.", "In all 26 whole reactions that were checked against tabulated enthalpies (of metal halides, carbonyls and RuO₄), all four methods put the way from the gaseous precursor to the film too far uphill, by a mean 1.6 to 1.9 eV a molecule (47% to 57% of the mean size). Their spread doesn't show this error, and how it's shared among the steps is unknown.", "A random 162 steps were searched again on PET-MAD alone, about three times as hard and from another seed. In rev-vdW-DF2 its top was over 0.1 eV lower (about 14% of a typical barrier) in 24, and that much higher in 11. Only 10 of the lower ones were converged saddles that lead to the products, and those were at most 0.5 eV lower.", "As a test of the program alone, VASP made r²SCAN+rVV10 single points on the same structures for 1099 steps of smaller fragments without spin. Its barriers differed from our DFT code's by a mean 0.004 eV (0.6% of their mean size), and by at most 0.03."], "outcome": "The top is a saddle that was converged on DFT's forces, with a negative curvature along its mode. DFT relaxations from its two sides gave the structures before and after it. Those could stop at 0.05 eV/Å, so either may be a shelf and no true minimum.", "top_above_the_reactants_eV": {"rev-vdW-DF2": 0.29, "r²SCAN+rVV10": 0.38, "optB88-vdW": 0.29, "RPBE": 0.46, "range": "0.17 eV, 48% of their mean size (0.09 eV without RPBE)"}, "reaction_energy_eV": {"rev-vdW-DF2": -0.17, "r²SCAN+rVV10": -0.16, "optB88-vdW": -0.14, "RPBE": 0.05, "range": "0.22 eV, 169% of their mean size (0.03 eV without RPBE)", "signs": "differ, but only by RPBE's"}, "rates": {"about": "By transition-state theory, at kT/h over the highest in free energy of the top and the two sides, with no tunnelling, diffusion or count of equivalent paths. Where two fragments meet, a constant is per site, and is to be multiplied by both coverages. The adsorbate's atoms vibrate harmonically on a rigid slab, with imaginary modes and those under 50 cm⁻¹ raised to that, which understates the entropy of what is loosely bound.", "°C": [200, 300, 400], "forward": {"rev-vdW-DF2_zero_point_change_to_the_top_eV": -0.03, "rev-vdW-DF2_prefactor_over_the_top_at_300_°C_per_s": "2.7e+12", "log10_rate_constant_per_s": {"rev-vdW-DF2": [9.6, 10.1, 10.5], "r²SCAN+rVV10": [8.6, 9.3, 9.8], "optB88-vdW": [9.6, 10.2, 10.5], "RPBE": [7.8, 8.6, 9.2], "range": [1.8, 1.6, 1.3], "range_without_RPBE": [1.0, 0.9, 0.7]}}, "backward": {"rev-vdW-DF2_zero_point_change_to_the_top_eV": -0.01, "rev-vdW-DF2_prefactor_over_the_top_at_300_°C_per_s": "6.7e+12", "log10_rate_constant_per_s": {"rev-vdW-DF2": [8.0, 8.9, 9.5], "r²SCAN+rVV10": [7.1, 8.1, 8.9], "optB88-vdW": [8.3, 9.1, 9.7], "RPBE": [8.4, 9.2, 9.8], "range": [1.3, 1.1, 0.9], "range_without_RPBE": [1.2, 1.0, 0.8]}}}, "in_rev-vdW-DF2": {"apart": {"AlH3Cl*": "Al to 4 Al; H to 1 Al (×3)", "AlH3*": "Al to 4 Al and 1 Ni; H to 1 Al (×3)", "Cl*": "Cl to 2 Al"}, "along_the_path": {"before": {"eV_against_the_top_on_the_structures_mesh": -0.17, "parting_Al1–Cl2_Å": 2.52, "bonded": "Al to 4 Al; Cl to 1 Al; H to 1 Al (×2)"}, "top": {"eV_against_the_top_on_the_structures_mesh": 0.0, "parting_Al1–Cl2_Å": 3.17, "bonded": "Al to 4 Al; Cl to 2 Al; H to 1 Al (×2)"}, "after": {"eV_against_the_top_on_the_structures_mesh": -0.04, "parting_Al1–Cl2_Å": 3.55, "bonded": "Al to 4 Al; Cl to 2 Al; H to 1 Al (×2)"}}, "at_the_top": {"bonds_to_the_slab_Å": {"Al1–Al(s)": [2.67, 2.82, 3.03, 3.11], "Cl2–Al(s)": [2.31, 2.75], "H3–Al(s)": [1.71], "H5–Al(s)": [1.7]}, "own_bonds_Å": {"Al1–H3": 1.81, "Al1–H4": 1.59, "Al1–H5": 1.77}, "bader_charge_e": -1.85, "bader_charges_e": {"Al1": 1.33, "Cl2": -0.85, "H3": -0.81, "H4": -0.67, "H5": -0.84}, "work_function_eV": {"clean": 4.22, "with_it": 4.58}, "largest_move_of_a_slab_atom_Å": 0.13, "wavenumbers_cm-1": "65i 98 126 168 221 235 439 446 525 670 973 1122 1446 1508 1850", "structure_Å": "Al1 0.00 0.00 2.06; Cl2 -3.17 0.20 2.04; H3 -0.55 1.67 1.66; H4 -0.03 0.03 3.65; H5 1.63 0.56 1.66; Al(s) -0.66 2.14 0.01; Al(s) 1.81 0.53 -0.03; Al(s) -2.27 -0.28 -0.04; Al(s) 0.08 -1.83 0.11; Al(s) -4.60 1.33 -0.02"}}, "run_times": ["a search for a fragment's poses with the learned potential PET-MAD (89 atoms): 157 s on 16 vCPUs (AMD EPYC).", "a search for a step's saddles with the learned potential PET-MAD (89 atoms): 442 s on 16 vCPUs (AMD EPYC).", "rev-vdW-DF2 search for a saddle and its ends in our DFT code, with the learned potential PET-MAD choosing the steps (89 atoms): 197 s on 16 vCPUs (AMD EPYC).", "rev-vdW-DF2 relaxation of a slab in our DFT code (84 atoms): 53 s on 16 vCPUs (Intel Xeon).", "rev-vdW-DF2 single point on a slab in our DFT code, with a search for lower electronic states, 3 runs (84 to 89 atoms): 25 to 774 s each on 16 vCPUs (AMD EPYC, Intel Xeon).", "r²SCAN+rVV10 single point on a slab in our DFT code, with a search for lower electronic states, 2 runs (84 to 89 atoms): 161 to 214 s each on 16 vCPUs (AMD EPYC, Intel Xeon).", "optB88-vdW single point on a slab in our DFT code, with a search for lower electronic states, 2 runs (84 to 89 atoms): 37 to 60 s each on 16 vCPUs (AMD EPYC, Intel Xeon).", "RPBE single point on a slab in our DFT code, with a search for lower electronic states, 2 runs (84 to 89 atoms): 48 to 58 s each on 16 vCPUs (AMD EPYC, Intel Xeon).", "searches for saddles and their ends with a learned potential, and not DFT (89 atoms): 33 s on one shared H100.", "rev-vdW-DF2 force constants of an adsorbate by finite differences in our DFT code (89 atoms): 345 s on 16 vCPUs (AMD EPYC)."]}